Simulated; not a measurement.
{"property": "formation energy and charge levels of a defect in a 2D semiconductor or insulator", "host": "monolayer MoS₂ (2H)", "formula": "MoS2", "defect": "Ru on a site of Mo beside an adatom of H", "symbol": "Ru_Mo–H_ad", "series": ["Atoms on a site of Mo, beside an adatom of H, in monolayer MoS₂, with what is put in changing", "Monolayers with Ru on the site of a cation beside H as an adatom, with the host changing"], "method": "Plane-wave PAW DFT in our DFT code, on a free-standing monolayer that repeats only in its plane, with no symmetry and no vibrations. r²SCAN+rVV10 made 103 rough relaxations in a cell of 48 sites at one k-point, from different sites, remade bonds, random moves and net spins, and from the lowest neutral shapes among 120 relaxations in the learned potential PET-MAD and in another. r²SCAN+rVV10 relaxed the lowest few at each charge in the main cell of 108 sites at Γ, and HSE06, which has no dispersion here, relaxed the lowest few of those, and each charge's shape at the next. r²SCAN+rVV10 also tried HSE06's lowest. rev-vdW-DF2 relaxed only r²SCAN+rVV10's lowest, or failing that HSE06's. Each of these three functionals has its own lattice, which is held. Forces were brought under 0.025 eV/Å. The charges from −2 to +2 were tried. The screened hybrid is a single point on HSE06's structure. It is r²SCAN with a share of exact exchange that follows the sheet's calculated screening, from 6% at short range to 100% at long range. Spin–orbit coupling is only in the values that name it, which are single points with any moment along the normal. Each listed charge's lowest state in the main cell was tested by our DFT code's search for lower electronic states. A charged cell is corrected to a lone defect by our own form of the dielectric-slab correction (after Komsa and others, Phys. Rev. X 4, 031044), with r²SCAN+rVV10's static polarisabilities and the far atoms' potentials. The large cell has 243 sites.", "lab_check_and_known_error": "This kind missed its lab check for levels, sites and ionisation energies, and passed it for the type of doping. The levels were measured by tunnelling in Mo and W dichalcogenides on substrates, while these sheets are free, and are themselves uncertain by 0.1 to 0.35 eV. With spin–orbit shifts added, HSE06's one-electron levels missed 21 measured depths by 0.30 eV on average (14% of the gap, against a mark of 10%), mostly by being shallower, and ordered 87% of clearly different pairs rightly. Its charge transition levels missed 12 by 0.29 eV (15%), the screened hybrid's by 0.27 (14%), and both ordered only 55% rightly. HSE06 had the measured type of doping in 24 of 26 cases, and the site, shape or spin in 10 of 14, some of them measured on thicker crystals, and two hosts' ionisation energies missed by 3% on average. Before doubtful measurements were set aside those were 25 of 29, 10 of 15 and, for three hosts, 6%. No formation energy was checked against a measurement. In r²SCAN+rVV10, and mostly in Mo and W dichalcogenides, a cell about twice as large moved formation energies and levels by 0.02 eV on average (under 1% of the mean energy or gap), though a shallow carrier's can move by 0.2. In that functional VASP repeated 49 formation energies to 0.02 eV on average (0.7% of their mean size), and 99 levels to under 0.01 eV (0.3% of the gap). In 59 cases from across this kind, a search with three times the starts found an HSE06 state that was over 0.1 eV lower (4% of a typical gap) at 10 of 195 charges, by up to 0.85 eV, though at none in a Mo or W dichalcogenide.", "definitions": "A defect counts as named while its guests stay near their sites and no other atom leaves its own by most of a bond. Other defects of the same atoms, such as swaps, weren't searched in full. Charge transition levels are thermodynamic, between the lowest shapes and spins found at each charge, and include the weakly screened energy of charging a sheet in vacuum. Of the band gaps, only the screened hybrid's and G₀W₀'s have that energy too, so a level just beyond another method's edge (a negative depth) can be inside a free sheet's gap. The screened hybrid's depths can be a few tenths of an eV too large, as its gap is mostly wider than G₀W₀'s and lacks spin–orbit coupling. A substrate or a dielectric would narrow the gap, and make donors and acceptors shallower. A carrier spreads over the cell if its mean weight on the outer half of the atoms is over 60% of that on all. A charge that is only such a carrier isn't counted, and a method that doesn't hold a charge has no value for its levels. A defect that is positive at mid-gap acts as a donor, and one that is negative as an acceptor, while a neutral one may still be a deep trap. There two charges are given where a level lies within 0.1 eV, and a neutral defect's spread carrier counts as given up. The screening length is 2π times the in-plane polarisability. One-electron levels are Kohn–Sham eigenvalues above that method's valence band, aligned by the far atoms with no charge correction. They're among the ten bands on either side of the last filled one, less those that spread over the cell. Without spin or spin–orbit coupling each holds two electrons. HSE06's solid reservoirs have r²SCAN+rVV10's cells, which are scaled to its own minimum unless they hold layers, chains or molecules. In a limit that is rich in one of the host's elements, the monolayer sets the other's, and no further compound is considered. A method in which the monolayer is unstable against its elements has no such limits. Heights count from the bent sheet, and nearest atoms are in Å from the defect's middle, with z along the normal. Moments are Hirshfeld's. A small v is a vacancy.", "notes": ["HSE06 suits metals poorly, so its formation energies that rest on metallic Ru are less sure, though the levels don't rest on that. In HSE06, r²SCAN+rVV10 and rev-vdW-DF2 that metal has a cohesion of about 5.3, 6.7 and 7.2 eV an atom.", "In r²SCAN+rVV10 the level to the charge +2 lies well inside the valence band, and isn't listed.", "In r²SCAN+rVV10 the level to the charge -2 lies well inside the conduction band, and isn't listed."], "host_values": {"lattice_constants_Å": {"HSE06": [3.15], "r²SCAN+rVV10": [3.172], "rev-vdW-DF2": [3.17]}, "bonds_in_HSE06_Å": {"Mo–S": [2.39]}, "band_gap_eV": {"HSE06": 2.22, "screened hybrid": 2.75, "r²SCAN+rVV10": 1.77, "rev-vdW-DF2": 1.73, "r²SCAN+rVV10 with spin–orbit coupling": 1.73, "G₀W₀ from r²SCAN, on HSE06's structure": 2.49}, "valence_band_from_the_vacuum_eV": {"HSE06": -6.38, "screened hybrid": -6.66, "r²SCAN+rVV10": -6.16, "rev-vdW-DF2": -6.16, "r²SCAN+rVV10 with spin–orbit coupling": -6.12}, "static_screening_length_in_r²SCAN+rVV10_Å": 42.2, "formation_energy_eV_per_formula_unit": {"HSE06": -2.92, "r²SCAN+rVV10": -2.78, "rev-vdW-DF2": -2.68}}, "formation_energy_when_neutral_eV": {"from hcp Ru, H₂ gas and bcc Mo": {"HSE06": 3.06, "r²SCAN+rVV10": 3.21, "rev-vdW-DF2": 3.23, "r²SCAN+rVV10 in the large cell": 3.22}, "on the two limits": "They are lower bounds, since a guest's own compounds with the host's elements may form first, which can raise them by several eV.", "Mo-rich, with Ru from hcp Ru and H from H₂ gas": {"HSE06": 3.06, "r²SCAN+rVV10": 3.21, "rev-vdW-DF2": 3.23}, "S-rich, with Ru from hcp Ru and H from H₂ gas": {"HSE06": 0.14, "r²SCAN+rVV10": 0.44, "rev-vdW-DF2": 0.55}}, "energy_to_part_it_into_its_two_neutral_defects_eV": {"HSE06": 1.37, "r²SCAN+rVV10": 1.37, "rev-vdW-DF2": 1.34}, "charge_with_the_Fermi_level_at_mid_gap": {"HSE06": "+1 or 0", "screened hybrid": "+1 or 0", "r²SCAN+rVV10": "+1 or 0", "rev-vdW-DF2": "+1 or 0"}, "charges_stable_within_the_gap": {"HSE06": [1, 0, -1], "screened hybrid": [1, 0, -1]}, "charge_transition_levels": [{"transition": "(+1/0)", "from_the_vacuum_eV": {"HSE06": -5.32, "screened hybrid": -5.3, "r²SCAN+rVV10": -5.33, "rev-vdW-DF2": -5.31, "r²SCAN+rVV10 with spin–orbit coupling": -5.33, "r²SCAN+rVV10 in the large cell": -5.33}, "above_the_valence_band_eV": {"HSE06": 1.05, "screened hybrid": 1.36, "r²SCAN+rVV10": 0.83, "rev-vdW-DF2": 0.85, "r²SCAN+rVV10 with spin–orbit coupling": 0.79, "r²SCAN+rVV10 in the large cell": 0.83}, "below_the_conduction_band_eV": {"HSE06": 1.17, "screened hybrid": 1.39, "r²SCAN+rVV10": 0.94, "rev-vdW-DF2": 0.87, "r²SCAN+rVV10 with spin–orbit coupling": 0.93, "r²SCAN+rVV10 in the large cell": 0.94}}, {"transition": "(0/-1)", "from_the_vacuum_eV": {"HSE06": -4.47, "screened hybrid": -4.43, "r²SCAN+rVV10": -4.48, "rev-vdW-DF2": -4.55, "r²SCAN+rVV10 with spin–orbit coupling": -4.48, "r²SCAN+rVV10 in the large cell": -4.48}, "above_the_valence_band_eV": {"HSE06": 1.9, "screened hybrid": 2.23, "r²SCAN+rVV10": 1.68, "rev-vdW-DF2": 1.61, "r²SCAN+rVV10 with spin–orbit coupling": 1.64, "r²SCAN+rVV10 in the large cell": 1.68}, "below_the_conduction_band_eV": {"HSE06": 0.32, "screened hybrid": 0.52, "r²SCAN+rVV10": 0.09, "rev-vdW-DF2": 0.12, "r²SCAN+rVV10 with spin–orbit coupling": 0.09, "r²SCAN+rVV10 in the large cell": 0.09}}], "agreement_of_the_methods": "HSE06, r²SCAN+rVV10 and rev-vdW-DF2 agree on the sign of the formation energy from the elements, and span 0.17 eV, or 5% of the largest. HSE06, screened hybrid, r²SCAN+rVV10 and rev-vdW-DF2 agree on its charge at mid-gap, though a level lies close to there. From the vacuum, the 4 functionals' (+1/0) levels span 0.03 eV, or 1% of HSE06's gap. From the vacuum, the 4 functionals' (0/-1) levels span 0.12 eV, or 5% of HSE06's gap.", "states": [{"charge": 1, "method": "HSE06", "net_spin_μB": 0, "structure": "One Ru lies 0.19 Å along the normal and 0.13 Å sideways from a site of Mo, with 6 S at 2.29, 2.31 (×2), 2.36 (×2) and 2.96 Å and 6 Mo at 3.05 (×2), 3.16 (×2) and 3.27 (×2) Å. One H lies 1.13 Å beyond the sheet's outer plane of atoms, leaning from its nearest atom, with 1 S at 1.36 Å. The Ru and the H are 4.32 Å apart.", "Bader_charges_e": ["Ru +0.48", "H +0.01"], "one_electron_levels_in_the_gap_eV": {"HSE06": ["1.84: empty, 39% on Mo, 37% on S, 24% on Ru", "1.88: empty, 56% on Mo, 26% on S, 18% on Ru"], "r²SCAN+rVV10 with spin–orbit coupling": ["1.28 (×2): empty", "1.36 (×2): empty"]}, "charge_correction_eV": 0.78, "nearest_atoms": ["Ru 1.38 0.80 -0.17", "H -1.38 -0.80 2.74", "S -0.46 -0.26 1.90", "S 1.28 2.49 1.46", "S 2.80 -0.14 1.46", "S -0.29 -0.17 -1.41", "S 1.25 2.60 -1.60", "S 2.88 -0.22 -1.60", "S -1.91 -2.95 1.60", "S -3.51 -0.18 1.60", "Mo 4.42 0.72 -0.06", "Mo 2.84 3.47 -0.06", "Mo -1.87 0.72 0.12", "Mo -0.31 -1.98 0.12", "Mo -0.30 3.46 0.02", "Mo 2.85 -1.99 0.02", "S -1.87 2.58 1.60", "S 1.30 -2.91 1.60", "Mo -3.46 -2.00 0.05"]}, {"charge": 0, "method": "HSE06", "net_spin_μB": 1, "structure": "One Ru lies 0.21 Å along the normal and 0.28 Å sideways from a site of Mo, with 5 S at 2.28, 2.31 (×3) and 2.41 Å and 6 Mo at 2.93, 2.99, 3.05, 3.31 (×2) and 3.51 Å. From it, that site's other neighbours are 1 S at 3.02 Å. One H lies 1.10 Å beyond the sheet's outer plane of atoms, leaning from its nearest atom, with 1 S at 1.36 Å. The Ru and the H are 4.38 Å apart.", "largest_moments_μB": ["Ru 0.38", "Mo 0.32", "S 0.12", "Mo 0.09"], "Bader_charges_e": ["Ru +0.51", "H -0.01"], "one_electron_levels_in_the_gap_eV": {"HSE06": ["0.92: up, filled, 44% on Mo, 37% on S, 19% on Ru", "2.06: up, empty, 60% on Mo, 26% on S, 14% on Ru", "0.11: down, filled, 43% on Mo, 34% on S, 22% on Ru", "2.01: down, empty, 50% on Mo, 30% on S, 20% on Ru", "2.12: down, empty, 62% on Mo, 25% on S, 13% on Ru"], "r²SCAN+rVV10 with spin–orbit coupling": ["0.06: filled", "0.21: filled", "0.96: filled", "1.47: empty", "1.53: empty", "1.59: empty"]}, "nearest_atoms": ["Ru 1.45 0.75 -0.19", "H -1.45 -0.75 2.73", "S -0.55 -0.21 1.86", "S -0.37 -0.11 -1.35", "S 2.87 -0.26 -1.66", "S 1.15 2.47 1.47", "S 2.78 -0.15 1.47", "S 1.14 2.57 -1.58", "S -2.00 -2.93 1.60", "S -3.64 -0.18 1.62", "Mo 4.37 0.70 -0.07", "Mo 2.73 3.45 -0.04", "Mo 2.77 -1.99 -0.01", "Mo -2.05 0.75 0.13", "Mo -0.41 -1.97 0.11", "Mo -0.45 3.47 0.02", "S -2.01 2.60 1.61", "S 1.21 -2.89 1.59", "Mo -3.57 -1.99 0.05", "S 4.32 2.55 -1.59"]}, {"charge": -1, "method": "HSE06", "net_spin_μB": 0, "structure": "One Ru lies 0.20 Å along the normal and 0.44 Å sideways from a site of Mo, with 5 S at 2.26 (×2), 2.33 (×2) and 2.42 Å and 5 Mo at 2.82, 2.93, 2.96, 3.35 and 3.50 Å. From it, that site's other neighbours are 1 S at 3.09 Å. One H lies 1.09 Å beyond the sheet's outer plane of atoms, leaning from its nearest atom, with 1 S at 1.36 Å. The Ru and the H are 4.44 Å apart.", "Bader_charges_e": ["Ru +0.48", "H -0.03"], "one_electron_levels_in_the_gap_eV": {"HSE06": ["0.08: filled, 47% on Mo, 29% on S, 23% on Ru", "0.21: filled, 36% on S, 32% on Mo, 30% on Ru", "1.07: filled, 45% on Mo, 35% on S, 20% on Ru"], "r²SCAN+rVV10 with spin–orbit coupling": ["0.15 (×2): filled", "0.36 (×2): filled", "1.10 (×2): filled"]}, "charge_correction_eV": 0.74, "nearest_atoms": ["Ru 1.52 0.71 -0.19", "H -1.52 -0.71 2.72", "S -0.64 -0.16 1.84", "S -0.43 -0.03 -1.27", "S 1.00 2.40 1.45", "S 2.77 -0.18 1.47", "S 2.86 -0.31 -1.72", "S 1.02 2.53 -1.55", "S -2.08 -2.91 1.61", "S -3.75 -0.17 1.64", "Mo 4.33 0.66 -0.10", "Mo 2.61 3.42 -0.04", "Mo 2.72 -1.99 -0.03", "Mo -0.50 -1.94 0.12", "Mo -2.19 0.80 0.14", "Mo -0.61 3.48 0.02", "S 4.22 2.54 -1.59", "S -2.15 2.63 1.62", "S 1.13 -2.86 1.58", "Mo -3.66 -1.98 0.06", "S 4.22 2.50 1.47"], "next_states_found": [{"higher_by_eV": {"HSE06": 0.16}, "net_spin_μB": 2, "structure": "One Ru lies 0.23 Å along the normal and 0.36 Å sideways from a site of Mo, with 5 S at 2.29 (×2), 2.34 and 2.36 (×2) Å and 6 Mo at 2.90 (×2), 3.21 (×2) and 3.55 (×2) Å. From it, that site's other neighbours are 1 S at 3.07 Å. One H lies 1.10 Å beyond the sheet's outer plane of atoms, leaning from its nearest atom, with 1 S at 1.36 Å. The Ru and the H are 4.43 Å apart."}, {"higher_by_eV": {"HSE06": 0.18}, "net_spin_μB": 0, "structure": "One Ru lies 0.22 Å along the normal and 0.40 Å sideways from a site of Mo, with 5 S at 2.29 (×2) and 2.36 (×3) Å and 6 Mo at 2.86 (×2), 3.21 (×2) and 3.58 (×2) Å. From it, that site's other neighbours are 1 S at 3.09 Å. One H lies 1.10 Å beyond the sheet's outer plane of atoms, leaning from its nearest atom, with 1 S at 1.36 Å. The Ru and the H are 4.45 Å apart. Its moments are opposed (a broken-symmetry state), so this isn't a true gap between multiplets."}]}], "lowest_neutral_shapes_of_the_search": [{"method": "r²SCAN+rVV10, roughly, in the small cell", "above_the_lowest_eV": 0.0, "net_spin_μB": 1, "structure": "One Ru lies 0.21 Å along the normal and 0.28 Å sideways from a site of Mo, with 5 S at 2.29, 2.33 (×3) and 2.43 Å and 6 Mo at 2.94, 3.01, 3.07, 3.34 (×2) and 3.53 Å. From it, that site's other neighbours are 1 S at 3.03 Å. One H lies 1.10 Å beyond the sheet's outer plane of atoms, leaning from its nearest atom, with 1 S at 1.36 Å. The Ru and the H are 4.39 Å apart."}, {"method": "r²SCAN+rVV10, roughly, in the small cell", "above_the_lowest_eV": 0.27, "net_spin_μB": 1, "structure": "One Ru lies 0.23 Å along the normal and 0.31 Å sideways from a site of Mo, with 5 S at 2.28, 2.33 (×3) and 2.43 Å and 6 Mo at 2.92, 2.99, 3.08, 3.34, 3.38 and 3.57 Å. From it, that site's other neighbours are 1 S at 3.35 Å. One H lies 1.93 Å along the normal and 0.90 Å sideways from a site of Mo, with 1 S at 1.35 Å. The Ru and the H are 2.49 Å apart."}, {"method": "r²SCAN+rVV10, roughly, in the small cell", "above_the_lowest_eV": 1.01, "net_spin_μB": 1, "structure": "One Ru lies 0.32 Å sideways from a site of Mo, with 6 S at 2.32 (×3), 2.39 (×2) and 2.43 Å and 6 Mo at 2.91, 3.01, 3.06, 3.39, 3.47 and 3.60 Å. One H lies 1.12 Å beyond the sheet's outer plane of atoms, in line with a site of S along the normal, with 1 S at 1.36 Å. Around a taken site of Mo, S–S has closed from 3.11 to 2.73 Å. The Ru and the H are 3.22 Å apart."}, {"method": "r²SCAN+rVV10, roughly, in the small cell", "above_the_lowest_eV": 1.33, "net_spin_μB": 3, "structure": "One Ru lies 0.11 Å sideways from a site of Mo, with 6 S at 2.34, 2.37 (×2), 2.40 (×2) and 2.46 Å and 6 Mo at 3.09, 3.12, 3.21, 3.24 and 3.30 (×2) Å. One H lies 1.06 Å beyond the sheet's outer plane of atoms, leaning from its nearest atom, with 1 S at 1.38 Å. The Ru and the H are 3.01 Å apart."}], "run_times": ["r²SCAN+rVV10 single point in our DFT code (48 atoms): 16 s on 4 vCPUs (AMD EPYC).", "r²SCAN+rVV10 rough relaxations of the search, up to eight in turn, in our DFT code, 16 runs (49 atoms): 52 to 1,374 s each on 4 vCPUs (AMD EPYC 9755).", "relaxations with a learned potential, and not DFT (49 atoms): 3 s on one shared H100.", "relaxations with the learned potential PET-MAD, and not DFT (49 atoms): 182 s on 16 vCPUs (AMD EPYC).", "r²SCAN+rVV10 single point in our DFT code, 5 runs (108 to 109 atoms): 28 to 238 s each on 16 vCPUs (AMD EPYC, AMD EPYC 9755, Intel Xeon 6975P-C, Intel Xeon Platinum 8259CL).", "r²SCAN+rVV10 relaxation in our DFT code, 14 runs (109 atoms): 101 to 454 s each on 16 vCPUs (AMD EPYC 9755, Intel Xeon 6975P-C, Intel Xeon Platinum 8259CL).", "HSE06 single point in our DFT code (108 atoms): 13 s on one H200.", "HSE06 relaxation in our DFT code, 10 runs (109 atoms): 14 to 27 s each on one H100.", "HSE06 search for a lower electronic state in our DFT code, 3 runs (109 atoms): 51 to 79 s each on one H100.", "r²SCAN+rVV10 search for a lower electronic state in our DFT code, 3 runs (109 atoms): 430 to 676 s each on 16 vCPUs (AMD EPYC 9755).", "screened hybrid single point in our DFT code (108 atoms): 24 s on one H200.", "screened hybrid single point with a search for a lower electronic state in our DFT code, 3 runs (109 atoms): 45 to 111 s each on one H100.", "rev-vdW-DF2 single point in our DFT code (108 atoms): 30 s on 16 vCPUs (AMD EPYC).", "rev-vdW-DF2 relaxation with a search for a lower electronic state in our DFT code, 3 runs (109 atoms): 105 to 280 s each on 16 vCPUs (AMD EPYC 9755, Intel Xeon 6975P-C).", "r²SCAN+rVV10 spin–orbit single point in our DFT code (108 atoms): 11 s on one H200.", "r²SCAN+rVV10 spin–orbit single point with a search for a lower electronic state in our DFT code, 3 runs (109 atoms): 24 to 42 s each on one H100.", "r²SCAN+rVV10 single point in our DFT code (243 atoms): 13 s on one H100.", "r²SCAN+rVV10 relaxation in our DFT code, 3 runs (244 atoms): 21 to 37 s each on one H100."]}